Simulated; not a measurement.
{"material": "amorphous Si₀.₉Ba₀.₁O₁.₃₈N₀.₃₅ on GaN", "family": "amorphous insulators on GaN and silicon carbide", "design": {"channel": "GaN", "host": "Si", "guest": "Ba", "share": 0.1, "nitrogen": 0.2}, "what": "one periodic stack of amorphous Si₀.₉Ba₀.₁O₁.₃₈N₀.₃₅ and GaN(0001), with two interfaces", "formula": "Ba5Ga120H18N138O71Si42", "method": "Quenched from the melt with the learned potential PET-MAD, and partly relaxed in r²SCAN with the channel's inner planes held. The barriers use this stack's line-up, HSE06 edges for the channel, and dielectric-dependent PBE0 edges for the vibrating glass. The channel is two mirrored halves, whose backs are capped with hydrogen and face each other across a gap.", "check_against_measurements": {"summary": "Barriers for holes were compared with 18 photoemission values from three groups, mostly of simple oxides on GaN. A change of insulator within one group's values was 0.63 eV off, against 1.03 eV for predicting no change, but among the metal oxides alone it was hardly better than predicting no change. Barriers for electrons failed the same check (1.6 eV off, no better than no change), and oxynitrides, the interface's own dipole and the other properties are unchecked.", "properties": {"barrier for holes": {"bar": "missed, with an error in a change of 0.63 eV, where 0.5 was allowed and predicting no change gives 1.03", "least_change_taken_as_resolved": "0.65 eV"}}, "failed": {"barrier for electrons": "an error in a change of 1.63 eV, against a bar of 0.50 and 1.60 for predicting no change"}}, "known_limit": "Against 12 measured cases on GaN and SiC, ten of this method's conduction edges were within about 0.8 eV, as often high as low. MgO's was about 3 eV too low, and that of an oxide of Al and Ti 1.5 eV too high. So a change in the barrier for electrons between insulators was no better than predicting none.", "caveats": ["By our own rule, a cell is partly crystallised if its cations' strongest Bragg peak is over half a perfect crystal's. Glassy ones have 0.15 to 0.4 of it, and some lie between.", "The hybrid's gaps of these glasses can miss those of real films by about 2 eV either way. Silica's is 9.9 eV against a measured 8.9 (Afanas'ev and Stesmans, 2000), and MgO's barriers on GaN are 2.3 eV for holes and 0.1 for electrons, against a measured 1.2 and 2.8 (Supardan and colleagues, 2019)."], "against_photoemission": "This very pair wasn't compared. In the check's SiO₂ on GaN, the barrier for holes is within 0.1 eV of the median of 2 series of measurements (whose values span 1.2 eV). Nitrogen moves the valence edge, and this design may miss by another amount.", "quench_ps": 13.8, "partly_crystallised": false, "strongest_bragg_peak_of_the_cations": 0.168, "barriers_ev": {"electrons": 2.868, "holes": 1.102}, "r2scan_gap_at_one_k_point_ev": 1.783, "largest_force_left_ev_angstrom": 0.035, "structure_from_learned_potential": {"lattice_angstrom": [[9.567, 5.524, 0.0], [-9.567, 5.524, 0.0], [0.0, 0.0, 47.287]], "sites_fractional": [["Ga", 0.0029, 0.5186, 0.5911], ["Ga", 0.1596, 0.8222, 0.5914], ["Ga", 0.0106, 0.003, 0.5897], ["Ga", 0.162, 0.3375, 0.5939], ["Ga", 0.3401, 0.6809, 0.5937], ["Ga", 0.3204, 0.1597, 0.591], ["Ga", 0.5014, 0.506, 0.5919], ["Ga", 0.6722, 0.8403, 0.5964], ["Ga", 0.4793, 0.9693, 0.5979], ["Ga", 0.6609, 0.3307, 0.5948], ["Ga", 0.8328, 0.6733, 0.5918], ["Ga", 0.8341, 0.1657, 0.597], ["N", 0.173, 0.6656, 0.5764], ["N", 0.331, 0.9954, 0.5807], ["N", 0.1675, 0.1792, 0.577], ["N", 0.3332, 0.5059, 0.5822], ["N", 0.5125, 0.8357, 0.5779], ["N", 0.494, 0.3315, 0.5804], ["N", 0.6654, 0.6713, 0.5798], ["N", 0.8396, 0.0027, 0.581], ["N", 0.6581, 0.1575, 0.5846], ["N", 0.8266, 0.4992, 0.5802], ["N", 0.9992, 0.8326, 0.5768], ["N", 0.9941, 0.3402, 0.5818], ["Ga", 0.1678, 0.6665, 0.5367], ["Ga", 0.3342, 0.9987, 0.5388], ["Ga", 0.167, 0.1685, 0.5369], ["Ga", 0.3329, 0.5014, 0.5391], ["Ga", 0.502, 0.8342, 0.5381], ["Ga", 0.4998, 0.3333, 0.5385], ["Ga", 0.6668, 0.6688, 0.5385], ["Ga", 0.8328, 0.9996, 0.5391], ["Ga", 0.6648, 0.1639, 0.5407], ["Ga", 0.8322, 0.4997, 0.5385], ["Ga", 0.0, 0.833, 0.5369], ["Ga", 0.9985, 0.3335, 0.5393], ["N", 0.0, 0.5, 0.5249], ["N", 0.1667, 0.8333, 0.5249], ["N", 0.0, 0.0, 0.5249], ["N", 0.1667, 0.3333, 0.5249], ["N", 0.3333, 0.6667, 0.5249], ["N", 0.3333, 0.1667, 0.5249], ["N", 0.5, 0.5, 0.5249], ["N", 0.6667, 0.8333, 0.5249], ["N", 0.5, 0.0, 0.5249], ["N", 0.6667, 0.3333, 0.5249], ["N", 0.8333, 0.6667, 0.5249], ["N", 0.8333, 0.1667, 0.5249], ["Ga", 0.0, 0.5, 0.4835], ["Ga", 0.1667, 0.8333, 0.4835], ["Ga", 0.0, 0.0, 0.4835], ["Ga", 0.1667, 0.3333, 0.4835], ["Ga", 0.3333, 0.6667, 0.4835], ["Ga", 0.3333, 0.1667, 0.4835], ["Ga", 0.5, 0.5, 0.4835], ["Ga", 0.6667, 0.8333, 0.4835], ["Ga", 0.5, 0.0, 0.4835], ["Ga", 0.6667, 0.3333, 0.4835], ["Ga", 0.8333, 0.6667, 0.4835], ["Ga", 0.8333, 0.1667, 0.4835], ["N", 0.1667, 0.6667, 0.47], ["N", 0.3333, 1.0, 0.47], ["N", 0.1667, 0.1667, 0.47], ["N", 0.3333, 0.5, 0.47], ["N", 0.5, 0.8333, 0.47], ["N", 0.5, 0.3333, 0.47], ["N", 0.6667, 0.6667, 0.47], ["N", 0.8333, 1.0, 0.47], ["N", 0.6667, 0.1667, 0.47], ["N", 0.8333, 0.5, 0.47], ["N", 0.0, 0.8333, 0.47], ["N", 1.0, 0.3333, 0.47], ["Ga", 0.1667, 0.6667, 0.4286], ["Ga", 0.3333, 1.0, 0.4286], ["Ga", 0.1667, 0.1667, 0.4286], ["Ga", 0.3333, 0.5, 0.4286], ["Ga", 0.5, 0.8333, 0.4286], ["Ga", 0.5, 0.3333, 0.4286], ["Ga", 0.6667, 0.6667, 0.4286], ["Ga", 0.8333, 1.0, 0.4286], ["Ga", 0.6667, 0.1667, 0.4286], ["Ga", 0.8333, 0.5, 0.4286], ["Ga", 0.0, 0.8333, 0.4286], ["Ga", 1.0, 0.3333, 0.4286], ["N", 0.0, 0.5, 0.415], ["N", 0.1667, 0.8333, 0.415], ["N", 0.0, 0.0, 0.415], ["N", 0.1667, 0.3333, 0.415], ["N", 0.3333, 0.6667, 0.415], ["N", 0.3333, 0.1667, 0.415], ["N", 0.5, 0.5, 0.415], ["N", 0.6667, 0.8333, 0.415], ["N", 0.5, 0.0, 0.415], ["N", 0.6667, 0.3333, 0.415], ["N", 0.8333, 0.6667, 0.415], ["N", 0.8333, 0.1667, 0.415], ["Ga", 0.0, 0.5, 0.3737], ["Ga", 0.1667, 0.8333, 0.3737], ["Ga", 0.0, 0.0, 0.3737], ["Ga", 0.1667, 0.3333, 0.3737], ["Ga", 0.3333, 0.6667, 0.3737], ["Ga", 0.3333, 0.1667, 0.3737], ["Ga", 0.5, 0.5, 0.3737], ["Ga", 0.6667, 0.8333, 0.3737], ["Ga", 0.5, 0.0, 0.3737], ["Ga", 0.6667, 0.3333, 0.3737], ["Ga", 0.8333, 0.6667, 0.3737], ["Ga", 0.8333, 0.1667, 0.3737], ["N", 0.1667, 0.6667, 0.3601], ["N", 0.3333, 1.0, 0.3601], ["N", 0.1667, 0.1667, 0.3601], ["N", 0.3333, 0.5, 0.3601], ["N", 0.5, 0.8333, 0.3601], ["N", 0.5, 0.3333, 0.3601], ["N", 0.6667, 0.6667, 0.3601], ["N", 0.8333, 1.0, 0.3601], ["N", 0.6667, 0.1667, 0.3601], ["N", 0.8333, 0.5, 0.3601], ["N", 0.0, 0.8333, 0.3601], ["N", 1.0, 0.3333, 0.3601], ["H", 0.3333, 1.0, 0.3385], ["H", 0.1667, 0.1667, 0.3385], ["H", 0.3333, 0.5, 0.3385], ["H", 0.5, 0.8333, 0.3385], ["H", 0.6667, 0.6667, 0.3385], ["H", 0.6667, 0.1667, 0.3385], ["H", 0.8333, 0.5, 0.3385], ["H", 0.0, 0.8333, 0.3385], ["H", 1.0, 0.3333, 0.3385], ["Ga", 0.0122, 0.4962, 0.9949], ["Ga", 0.1655, 0.8242, 0.0012], ["Ga", 0.0012, 0.992, 0.0017], ["Ga", 0.1697, 0.3305, 0.999], ["Ga", 0.3372, 0.6672, 0.0004], ["Ga", 0.3354, 0.1678, 0.0008], ["Ga", 0.5009, 0.4956, 0.0059], ["Ga", 0.6653, 0.829, 0.0057], ["Ga", 0.4925, 0.9996, 0.9959], ["Ga", 0.6747, 0.3311, 0.9952], ["Ga", 0.8371, 0.6597, 0.0026], ["Ga", 0.8301, 0.1547, 0.9984], ["N", 0.1679, 0.6588, 0.0145], ["N", 0.33, 0.9971, 0.0133], ["N", 0.166, 0.1631, 0.0136], ["N", 0.3349, 0.4996, 0.0146], ["N", 0.5015, 0.8384, 0.0131], ["N", 0.5094, 0.3315, 0.0139], ["N", 0.669, 0.6621, 0.016], ["N", 0.8354, 0.9942, 0.0154], ["N", 0.6639, 0.1616, 0.011], ["N", 0.8415, 0.4923, 0.0114], ["N", 0.0009, 0.8267, 0.0147], ["N", 0.9986, 0.325, 0.0114], ["Ga", 0.1656, 0.6644, 0.0548], ["Ga", 0.3333, 0.9993, 0.0545], ["Ga", 0.1667, 0.1668, 0.0549], ["Ga", 0.3321, 0.5002, 0.0556], ["Ga", 0.4988, 0.8349, 0.0549], ["Ga", 0.5024, 0.3319, 0.0552], ["Ga", 0.6676, 0.6662, 0.0567], ["Ga", 0.8346, 0.001, 0.0559], ["Ga", 0.6657, 0.1658, 0.0531], ["Ga", 0.8347, 0.4967, 0.0536], ["Ga", 0.0006, 0.8328, 0.0556], ["Ga", 0.9997, 0.3329, 0.0534], ["N", 0.0, 0.5, 0.0685], ["N", 0.1667, 0.8333, 0.0685], ["N", 0.0, 0.0, 0.0685], ["N", 0.1667, 0.3333, 0.0685], ["N", 0.3333, 0.6667, 0.0685], ["N", 0.3333, 0.1667, 0.0685], ["N", 0.5, 0.5, 0.0685], ["N", 0.6667, 0.8333, 0.0685], ["N", 0.5, 0.0, 0.0685], ["N", 0.6667, 0.3333, 0.0685], ["N", 0.8333, 0.6667, 0.0685], ["N", 0.8333, 0.1667, 0.0685], ["Ga", 0.0, 0.5, 0.1098], ["Ga", 0.1667, 0.8333, 0.1098], ["Ga", 0.0, 0.0, 0.1098], ["Ga", 0.1667, 0.3333, 0.1098], ["Ga", 0.3333, 0.6667, 0.1098], ["Ga", 0.3333, 0.1667, 0.1098], ["Ga", 0.5, 0.5, 0.1098], ["Ga", 0.6667, 0.8333, 0.1098], ["Ga", 0.5, 0.0, 0.1098], ["Ga", 0.6667, 0.3333, 0.1098], ["Ga", 0.8333, 0.6667, 0.1098], ["Ga", 0.8333, 0.1667, 0.1098], ["N", 0.1667, 0.6667, 0.1234], ["N", 0.3333, 1.0, 0.1234], ["N", 0.1667, 0.1667, 0.1234], ["N", 0.3333, 0.5, 0.1234], ["N", 0.5, 0.8333, 0.1234], ["N", 0.5, 0.3333, 0.1234], ["N", 0.6667, 0.6667, 0.1234], ["N", 0.8333, 1.0, 0.1234], ["N", 0.6667, 0.1667, 0.1234], ["N", 0.8333, 0.5, 0.1234], ["N", 0.0, 0.8333, 0.1234], ["N", 1.0, 0.3333, 0.1234], ["Ga", 0.1667, 0.6667, 0.1648], ["Ga", 0.3333, 1.0, 0.1648], ["Ga", 0.1667, 0.1667, 0.1648], ["Ga", 0.3333, 0.5, 0.1648], ["Ga", 0.5, 0.8333, 0.1648], ["Ga", 0.5, 0.3333, 0.1648], ["Ga", 0.6667, 0.6667, 0.1648], ["Ga", 0.8333, 1.0, 0.1648], ["Ga", 0.6667, 0.1667, 0.1648], ["Ga", 0.8333, 0.5, 0.1648], ["Ga", 0.0, 0.8333, 0.1648], ["Ga", 1.0, 0.3333, 0.1648], ["N", 0.0, 0.5, 0.1783], ["N", 0.1667, 0.8333, 0.1783], ["N", 0.0, 0.0, 0.1783], ["N", 0.1667, 0.3333, 0.1783], ["N", 0.3333, 0.6667, 0.1783], ["N", 0.3333, 0.1667, 0.1783], ["N", 0.5, 0.5, 0.1783], ["N", 0.6667, 0.8333, 0.1783], ["N", 0.5, 0.0, 0.1783], ["N", 0.6667, 0.3333, 0.1783], ["N", 0.8333, 0.6667, 0.1783], ["N", 0.8333, 0.1667, 0.1783], ["Ga", 0.0, 0.5, 0.2197], ["Ga", 0.1667, 0.8333, 0.2197], ["Ga", 0.0, 0.0, 0.2197], ["Ga", 0.1667, 0.3333, 0.2197], ["Ga", 0.3333, 0.6667, 0.2197], ["Ga", 0.3333, 0.1667, 0.2197], ["Ga", 0.5, 0.5, 0.2197], ["Ga", 0.6667, 0.8333, 0.2197], ["Ga", 0.5, 0.0, 0.2197], ["Ga", 0.6667, 0.3333, 0.2197], ["Ga", 0.8333, 0.6667, 0.2197], ["Ga", 0.8333, 0.1667, 0.2197], ["N", 0.1667, 0.6667, 0.2332], ["N", 0.3333, 1.0, 0.2332], ["N", 0.1667, 0.1667, 0.2332], ["N", 0.3333, 0.5, 0.2332], ["N", 0.5, 0.8333, 0.2332], ["N", 0.5, 0.3333, 0.2332], ["N", 0.6667, 0.6667, 0.2332], ["N", 0.8333, 1.0, 0.2332], ["N", 0.6667, 0.1667, 0.2332], ["N", 0.8333, 0.5, 0.2332], ["N", 0.0, 0.8333, 0.2332], ["N", 1.0, 0.3333, 0.2332], ["H", 0.3333, 1.0, 0.2548], ["H", 0.1667, 0.1667, 0.2548], ["H", 0.3333, 0.5, 0.2548], ["H", 0.5, 0.8333, 0.2548], ["H", 0.6667, 0.6667, 0.2548], ["H", 0.6667, 0.1667, 0.2548], ["H", 0.8333, 0.5, 0.2548], ["H", 0.0, 0.8333, 0.2548], ["H", 1.0, 0.3333, 0.2548], ["Si", 0.0169, 0.5355, 0.6761], ["Si", 0.9977, 0.2613, 0.654], ["Ba", 0.9651, 0.7043, 0.9193], ["O", 0.1796, 0.6075, 0.8573], ["Si", 0.1253, 0.2044, 0.7128], ["O", 0.6815, 0.6899, 0.681], ["O", 0.8959, 0.2828, 0.7185], ["O", 0.7475, 0.4168, 0.9], ["O", 0.011, 0.5283, 0.7096], ["O", 0.4389, 0.0175, 0.9581], ["N", 0.178, 0.2026, 0.8891], ["O", 0.8469, 0.8192, 0.7527], ["O", 0.6203, 0.9391, 0.7925], ["Si", 0.3596, 0.3585, 0.949], ["Si", 0.4474, 0.2644, 0.7064], ["Ba", 0.4362, 0.9311, 0.8912], ["Si", 0.7008, 0.8041, 0.9005], ["O", 0.9061, 0.1572, 0.864], ["O", 0.6538, 0.3755, 0.6324], ["O", 0.0357, 0.8974, 0.8204], ["Si", 0.9671, 0.9965, 0.813], ["N", 0.4312, 0.6667, 0.6721], ["Si", 0.4674, 0.5195, 0.7609], ["N", 0.2227, 0.4766, 0.9078], ["Si", 0.8214, 0.9444, 0.9532], ["O", 0.2142, 0.7319, 0.9156], ["O", 0.7526, 0.5872, 0.7234], ["O", 0.5951, 0.0645, 0.654], ["Si", 0.0389, 0.6188, 0.7734], ["O", 0.6332, 0.585, 0.7711], ["O", 0.436, 0.129, 0.6912], ["O", 0.4398, 0.5052, 0.8691], ["O", 0.2758, 0.0535, 0.8602], ["O", 0.8857, 0.6063, 0.7704], ["Si", 0.3587, 0.5388, 0.6985], ["Si", 0.1993, 0.0637, 0.8904], ["Si", 0.1363, 0.4779, 0.8783], ["N", 0.8552, 0.1388, 0.6365], ["O", 0.6838, 0.6736, 0.9205], ["O", 0.3433, 0.0251, 0.6441], ["O", 0.4333, 0.0305, 0.7583], ["O", 0.3493, 0.7139, 0.9629], ["Si", 0.2996, 0.3921, 0.8897], ["O", 0.7165, 0.7376, 0.8702], ["O", 0.0463, 0.6835, 0.6199], ["N", 0.6614, 0.8556, 0.6382], ["O", 0.389, 0.3074, 0.6357], ["O", 0.1375, 0.7767, 0.9637], ["Si", 0.055, 0.4248, 0.7273], ["N", 0.5507, 0.4066, 0.6847], ["N", 0.0738, 0.5122, 0.955], ["O", 0.0502, 0.5832, 0.8077], ["O", 0.6262, 0.1068, 0.7193], ["Si", 0.2525, 0.2888, 0.6536], ["Si", 0.1879, 0.0038, 0.6492], ["O", 0.5031, 0.2035, 0.9164], ["N", 0.7957, 0.0466, 0.7489], ["O", 0.5385, 0.7636, 0.8913], ["O", 0.2867, 0.2225, 0.7166], ["O", 0.1466, 0.02, 0.6175], ["O", 0.0485, 0.4833, 0.7597], ["O", 0.5077, 0.5085, 0.9636], ["O", 0.9596, 0.944, 0.9633], ["N", 0.8044, 0.9565, 0.917], ["Si", 0.3365, 0.743, 0.6587], ["O", 0.3794, 0.8721, 0.6821], ["N", 0.0039, 0.0616, 0.7814], ["O", 0.8422, 0.7286, 0.6293], ["O", 0.7647, 0.2867, 0.8511], ["O", 0.9858, 0.2542, 0.9266], ["Si", 0.0732, 0.2073, 0.8623], ["Si", 0.0695, 0.6348, 0.8398], ["Si", 0.6485, 0.8881, 0.8228], ["O", 0.1182, 0.3125, 0.7354], ["O", 0.1631, 0.7666, 0.7648], ["Si", 0.9628, 0.7154, 0.6451], ["O", 0.5555, 0.5601, 0.6357], ["Si", 0.7826, 0.651, 0.7553], ["O", 0.8036, 0.9074, 0.8227], ["O", 0.7886, 0.627, 0.9644], ["N", 0.3593, 0.2158, 0.9621], ["N", 0.2166, 0.3607, 0.9601], ["Si", 0.6243, 0.5628, 0.7038], ["O", 0.1731, 0.6364, 0.6644], ["O", 0.5365, 0.2805, 0.7354], ["N", 0.3671, 0.8016, 0.625], ["O", 0.6788, 0.793, 0.9653], ["O", 0.9756, 0.4208, 0.8876], ["O", 0.7607, 0.0269, 0.6887], ["O", 0.6987, 0.3302, 0.9558], ["Si", 0.3901, 0.1126, 0.941], ["O", 0.1614, 0.8005, 0.8451], ["O", 0.909, 0.5875, 0.6669], ["Si", 0.7426, 0.094, 0.7797], ["Si", 0.7168, 0.0156, 0.6548], ["O", 0.074, 0.123, 0.8344], ["Si", 0.5453, 0.6673, 0.864], ["O", 0.3988, 0.607, 0.7732], ["Ba", 0.1808, 0.3913, 0.7951], ["O", 0.2319, 0.541, 0.7147], ["Si", 0.5699, 0.1586, 0.746], ["N", 0.7974, 0.0781, 0.9619], ["Ba", 0.3858, 0.7917, 0.7433], ["Si", 0.1191, 0.4007, 0.9379], ["O", 0.9681, 0.3876, 0.6607], ["Si", 0.2049, 0.6876, 0.9483], ["O", 0.8366, 0.1716, 0.809], ["Si", 0.5501, 0.4121, 0.6483], ["O", 0.5319, 0.7345, 0.8342], ["O", 0.6905, 0.2027, 0.7706], ["N", 0.1421, 0.3098, 0.6332], ["N", 0.4838, 0.5497, 0.7227], ["O", 0.0435, 0.2161, 0.6842], ["Si", 0.7797, 0.1208, 0.7173], ["O", 0.0259, 0.0459, 0.7252], ["O", 0.3981, 0.3847, 0.916], ["Si", 0.915, 0.9885, 0.7521], ["N", 0.7086, 0.1583, 0.9106], ["Si", 0.8409, 0.4152, 0.8735], ["Si", 0.6722, 0.2776, 0.923], ["Si", 0.7915, 0.1596, 0.8429], ["Ba", 0.2523, 0.0868, 0.7686], ["Si", 0.5869, 0.7032, 0.6561], ["O", 0.2541, 0.0222, 0.9186], ["O", 0.3008, 0.3959, 0.6799], ["O", 0.3745, 0.3608, 0.7721], ["Si", 0.6593, 0.6406, 0.9537], ["O", 0.0745, 0.8566, 0.6624], ["N", 0.1753, 0.3781, 0.8575], ["O", 0.9161, 0.5656, 0.8561], ["O", 0.1993, 0.1326, 0.667], ["Si", 0.4482, 0.0273, 0.6687], ["Si", 0.8233, 0.1306, 0.9266], ["O", 0.0503, 0.9195, 0.8797], ["O", 0.6507, 0.0042, 0.8457], ["Si", 0.1245, 0.9205, 0.8489]]}, "structure_after_r2scan": {"lattice_angstrom": [[9.567, 5.524, 0.0], [-9.567, 5.524, 0.0], [0.0, 0.0, 47.287]], "sites_fractional": [["Ga", 0.0023, 0.5185, 0.5913], ["Ga", 0.1592, 0.8221, 0.5916], ["Ga", 0.0104, 0.0027, 0.5899], ["Ga", 0.1614, 0.337, 0.5939], ["Ga", 0.3395, 0.6809, 0.5937], ["Ga", 0.3206, 0.1606, 0.5913], ["Ga", 0.5008, 0.5055, 0.5923], ["Ga", 0.6718, 0.8403, 0.5966], ["Ga", 0.478, 0.9692, 0.598], ["Ga", 0.6608, 0.3314, 0.5947], ["Ga", 0.8324, 0.6732, 0.592], ["Ga", 0.8338, 0.1658, 0.5972], ["N", 0.1725, 0.6659, 0.5764], ["N", 0.3305, 0.9958, 0.5807], ["N", 0.1672, 0.1787, 0.5771], ["N", 0.3329, 0.5057, 0.5821], ["N", 0.5119, 0.8359, 0.578], ["N", 0.494, 0.3323, 0.5803], ["N", 0.6648, 0.6713, 0.58], ["N", 0.8393, 0.0026, 0.5811], ["N", 0.6579, 0.158, 0.5847], ["N", 0.8264, 0.4996, 0.5801], ["N", 0.9989, 0.8323, 0.5768], ["N", 0.9938, 0.3402, 0.5818], ["Ga", 0.1678, 0.6665, 0.5368], ["Ga", 0.3341, 0.9988, 0.5389], ["Ga", 0.167, 0.1685, 0.5371], ["Ga", 0.3329, 0.5014, 0.5393], ["Ga", 0.5022, 0.8343, 0.5383], ["Ga", 0.4997, 0.3334, 0.5386], ["Ga", 0.6666, 0.6688, 0.5387], ["Ga", 0.8328, 0.9996, 0.5393], ["Ga", 0.6646, 0.1638, 0.5409], ["Ga", 0.8321, 0.4998, 0.5385], ["Ga", 0.0, 0.833, 0.537], ["Ga", 0.9985, 0.3336, 0.5395], ["N", 0.0, 0.5, 0.5249], ["N", 0.1667, 0.8333, 0.5249], ["N", 0.0, 0.0, 0.5249], ["N", 0.1667, 0.3333, 0.5249], ["N", 0.3333, 0.6667, 0.5249], ["N", 0.3333, 0.1667, 0.5249], ["N", 0.5, 0.5, 0.5249], ["N", 0.6667, 0.8333, 0.5249], ["N", 0.5, 0.0, 0.5249], ["N", 0.6667, 0.3333, 0.5249], ["N", 0.8333, 0.6667, 0.5249], ["N", 0.8333, 0.1667, 0.5249], ["Ga", 0.0, 0.5, 0.4835], ["Ga", 0.1667, 0.8333, 0.4835], ["Ga", 0.0, 0.0, 0.4835], ["Ga", 0.1667, 0.3333, 0.4835], ["Ga", 0.3333, 0.6667, 0.4835], ["Ga", 0.3333, 0.1667, 0.4835], ["Ga", 0.5, 0.5, 0.4835], ["Ga", 0.6667, 0.8333, 0.4835], ["Ga", 0.5, 0.0, 0.4835], ["Ga", 0.6667, 0.3333, 0.4835], ["Ga", 0.8333, 0.6667, 0.4835], ["Ga", 0.8333, 0.1667, 0.4835], ["N", 0.1667, 0.6667, 0.47], ["N", 0.3333, 1.0, 0.47], ["N", 0.1667, 0.1667, 0.47], ["N", 0.3333, 0.5, 0.47], ["N", 0.5, 0.8333, 0.47], ["N", 0.5, 0.3333, 0.47], ["N", 0.6667, 0.6667, 0.47], ["N", 0.8333, 1.0, 0.47], ["N", 0.6667, 0.1667, 0.47], ["N", 0.8333, 0.5, 0.47], ["N", 0.0, 0.8333, 0.47], ["N", 1.0, 0.3333, 0.47], ["Ga", 0.1667, 0.6667, 0.4286], ["Ga", 0.3333, 1.0, 0.4286], ["Ga", 0.1667, 0.1667, 0.4286], ["Ga", 0.3333, 0.5, 0.4286], ["Ga", 0.5, 0.8333, 0.4286], ["Ga", 0.5, 0.3333, 0.4286], ["Ga", 0.6667, 0.6667, 0.4286], ["Ga", 0.8333, 1.0, 0.4286], ["Ga", 0.6667, 0.1667, 0.4286], ["Ga", 0.8333, 0.5, 0.4286], ["Ga", 0.0, 0.8333, 0.4286], ["Ga", 1.0, 0.3333, 0.4286], ["N", 0.0, 0.5, 0.415], ["N", 0.1667, 0.8333, 0.415], ["N", 0.0, 0.0, 0.415], ["N", 0.1667, 0.3333, 0.415], ["N", 0.3333, 0.6667, 0.415], ["N", 0.3333, 0.1667, 0.415], ["N", 0.5, 0.5, 0.415], ["N", 0.6667, 0.8333, 0.415], ["N", 0.5, 0.0, 0.415], ["N", 0.6667, 0.3333, 0.415], ["N", 0.8333, 0.6667, 0.415], ["N", 0.8333, 0.1667, 0.415], ["Ga", 0.0, 0.5, 0.3737], ["Ga", 0.1667, 0.8333, 0.3737], ["Ga", 0.0, 0.0, 0.3737], ["Ga", 0.1667, 0.3333, 0.3737], ["Ga", 0.3333, 0.6667, 0.3737], ["Ga", 0.3333, 0.1667, 0.3737], ["Ga", 0.5, 0.5, 0.3737], ["Ga", 0.6667, 0.8333, 0.3737], ["Ga", 0.5, 0.0, 0.3737], ["Ga", 0.6667, 0.3333, 0.3737], ["Ga", 0.8333, 0.6667, 0.3737], ["Ga", 0.8333, 0.1667, 0.3737], ["N", 0.1667, 0.6667, 0.3601], ["N", 0.3333, 1.0, 0.3601], ["N", 0.1667, 0.1667, 0.3601], ["N", 0.3333, 0.5, 0.3601], ["N", 0.5, 0.8333, 0.3601], ["N", 0.5, 0.3333, 0.3601], ["N", 0.6667, 0.6667, 0.3601], ["N", 0.8333, 1.0, 0.3601], ["N", 0.6667, 0.1667, 0.3601], ["N", 0.8333, 0.5, 0.3601], ["N", 0.0, 0.8333, 0.3601], ["N", 1.0, 0.3333, 0.3601], ["H", 0.3333, 1.0, 0.3385], ["H", 0.1667, 0.1667, 0.3385], ["H", 0.3333, 0.5, 0.3385], ["H", 0.5, 0.8333, 0.3385], ["H", 0.6667, 0.6667, 0.3385], ["H", 0.6667, 0.1667, 0.3385], ["H", 0.8333, 0.5, 0.3385], ["H", 0.0, 0.8333, 0.3385], ["H", 1.0, 0.3333, 0.3385], ["Ga", 0.0116, 0.499, 0.995], ["Ga", 0.164, 0.8265, 0.0013], ["Ga", 0.9996, 0.9942, 0.0015], ["Ga", 0.1682, 0.3324, 0.999], ["Ga", 0.3359, 0.6697, 0.0004], ["Ga", 0.3345, 0.1701, 0.0006], ["Ga", 0.4996, 0.4975, 0.0057], ["Ga", 0.6644, 0.8315, 0.0059], ["Ga", 0.4915, 0.0022, 0.9956], ["Ga", 0.6738, 0.3337, 0.9952], ["Ga", 0.8356, 0.6616, 0.0025], ["Ga", 0.8283, 0.1572, 0.9984], ["N", 0.167, 0.6613, 0.0146], ["N", 0.3292, 0.9994, 0.0131], ["N", 0.1649, 0.1648, 0.0136], ["N", 0.334, 0.5017, 0.0145], ["N", 0.5008, 0.8407, 0.0132], ["N", 0.5087, 0.334, 0.0138], ["N", 0.6675, 0.6641, 0.0159], ["N", 0.8343, 0.9966, 0.0154], ["N", 0.6625, 0.1641, 0.011], ["N", 0.8406, 0.4948, 0.0114], ["N", 0.9994, 0.8289, 0.0146], ["N", 0.9977, 0.3275, 0.0114], ["Ga", 0.1655, 0.6648, 0.0549], ["Ga", 0.3332, 0.9997, 0.0544], ["Ga", 0.1665, 0.1669, 0.0548], ["Ga", 0.332, 0.5005, 0.0555], ["Ga", 0.4985, 0.8352, 0.0549], ["Ga", 0.5023, 0.3323, 0.055], ["Ga", 0.6675, 0.6663, 0.0567], ["Ga", 0.8347, 0.0013, 0.0558], ["Ga", 0.6653, 0.1661, 0.0532], ["Ga", 0.8347, 0.4972, 0.0536], ["Ga", 0.0004, 0.8331, 0.0555], ["Ga", 0.9995, 0.3332, 0.0534], ["N", 0.0, 0.5, 0.0685], ["N", 0.1667, 0.8333, 0.0685], ["N", 0.0, 0.0, 0.0685], ["N", 0.1667, 0.3333, 0.0685], ["N", 0.3333, 0.6667, 0.0685], ["N", 0.3333, 0.1667, 0.0685], ["N", 0.5, 0.5, 0.0685], ["N", 0.6667, 0.8333, 0.0685], ["N", 0.5, 0.0, 0.0685], ["N", 0.6667, 0.3333, 0.0685], ["N", 0.8333, 0.6667, 0.0685], ["N", 0.8333, 0.1667, 0.0685], ["Ga", 0.0, 0.5, 0.1098], ["Ga", 0.1667, 0.8333, 0.1098], ["Ga", 0.0, 0.0, 0.1098], ["Ga", 0.1667, 0.3333, 0.1098], ["Ga", 0.3333, 0.6667, 0.1098], ["Ga", 0.3333, 0.1667, 0.1098], ["Ga", 0.5, 0.5, 0.1098], ["Ga", 0.6667, 0.8333, 0.1098], ["Ga", 0.5, 0.0, 0.1098], ["Ga", 0.6667, 0.3333, 0.1098], ["Ga", 0.8333, 0.6667, 0.1098], ["Ga", 0.8333, 0.1667, 0.1098], ["N", 0.1667, 0.6667, 0.1234], ["N", 0.3333, 1.0, 0.1234], ["N", 0.1667, 0.1667, 0.1234], ["N", 0.3333, 0.5, 0.1234], ["N", 0.5, 0.8333, 0.1234], ["N", 0.5, 0.3333, 0.1234], ["N", 0.6667, 0.6667, 0.1234], ["N", 0.8333, 1.0, 0.1234], ["N", 0.6667, 0.1667, 0.1234], ["N", 0.8333, 0.5, 0.1234], ["N", 0.0, 0.8333, 0.1234], ["N", 1.0, 0.3333, 0.1234], ["Ga", 0.1667, 0.6667, 0.1648], ["Ga", 0.3333, 1.0, 0.1648], ["Ga", 0.1667, 0.1667, 0.1648], ["Ga", 0.3333, 0.5, 0.1648], ["Ga", 0.5, 0.8333, 0.1648], ["Ga", 0.5, 0.3333, 0.1648], ["Ga", 0.6667, 0.6667, 0.1648], ["Ga", 0.8333, 1.0, 0.1648], ["Ga", 0.6667, 0.1667, 0.1648], ["Ga", 0.8333, 0.5, 0.1648], ["Ga", 0.0, 0.8333, 0.1648], ["Ga", 1.0, 0.3333, 0.1648], ["N", 0.0, 0.5, 0.1783], ["N", 0.1667, 0.8333, 0.1783], ["N", 0.0, 0.0, 0.1783], ["N", 0.1667, 0.3333, 0.1783], ["N", 0.3333, 0.6667, 0.1783], ["N", 0.3333, 0.1667, 0.1783], ["N", 0.5, 0.5, 0.1783], ["N", 0.6667, 0.8333, 0.1783], ["N", 0.5, 0.0, 0.1783], ["N", 0.6667, 0.3333, 0.1783], ["N", 0.8333, 0.6667, 0.1783], ["N", 0.8333, 0.1667, 0.1783], ["Ga", 0.0, 0.5, 0.2197], ["Ga", 0.1667, 0.8333, 0.2197], ["Ga", 0.0, 0.0, 0.2197], ["Ga", 0.1667, 0.3333, 0.2197], ["Ga", 0.3333, 0.6667, 0.2197], ["Ga", 0.3333, 0.1667, 0.2197], ["Ga", 0.5, 0.5, 0.2197], ["Ga", 0.6667, 0.8333, 0.2197], ["Ga", 0.5, 0.0, 0.2197], ["Ga", 0.6667, 0.3333, 0.2197], ["Ga", 0.8333, 0.6667, 0.2197], ["Ga", 0.8333, 0.1667, 0.2197], ["N", 0.1667, 0.6667, 0.2332], ["N", 0.3333, 1.0, 0.2332], ["N", 0.1667, 0.1667, 0.2332], ["N", 0.3333, 0.5, 0.2332], ["N", 0.5, 0.8333, 0.2332], ["N", 0.5, 0.3333, 0.2332], ["N", 0.6667, 0.6667, 0.2332], ["N", 0.8333, 1.0, 0.2332], ["N", 0.6667, 0.1667, 0.2332], ["N", 0.8333, 0.5, 0.2332], ["N", 0.0, 0.8333, 0.2332], ["N", 1.0, 0.3333, 0.2332], ["H", 0.3333, 1.0, 0.2548], ["H", 0.1667, 0.1667, 0.2548], ["H", 0.3333, 0.5, 0.2548], ["H", 0.5, 0.8333, 0.2548], ["H", 0.6667, 0.6667, 0.2548], ["H", 0.6667, 0.1667, 0.2548], ["H", 0.8333, 0.5, 0.2548], ["H", 0.0, 0.8333, 0.2548], ["H", 1.0, 0.3333, 0.2548], ["Si", 0.015, 0.534, 0.6763], ["Si", 0.9969, 0.2612, 0.6541], ["Ba", 0.9632, 0.7073, 0.9193], ["O", 0.1798, 0.6194, 0.8592], ["Si", 0.1224, 0.203, 0.7132], ["O", 0.679, 0.6877, 0.6813], ["O", 0.8941, 0.2812, 0.7179], ["O", 0.7447, 0.4232, 0.8998], ["O", 0.0087, 0.5265, 0.7098], ["O", 0.4385, 0.0228, 0.9578], ["N", 0.1768, 0.2074, 0.8881], ["O", 0.8467, 0.8185, 0.7528], ["O", 0.6191, 0.9435, 0.7928], ["Si", 0.3572, 0.3626, 0.9488], ["Si", 0.4442, 0.263, 0.7066], ["Ba", 0.4374, 0.9391, 0.8916], ["Si", 0.6975, 0.8081, 0.9006], ["O", 0.9055, 0.1641, 0.8638], ["O", 0.652, 0.3763, 0.6322], ["O", 0.0328, 0.9049, 0.8213], ["Si", 0.9659, 0.0036, 0.813], ["N", 0.43, 0.6674, 0.6724], ["Si", 0.466, 0.5217, 0.7612], ["N", 0.2206, 0.4807, 0.9083], ["Si", 0.8187, 0.949, 0.953], ["O", 0.2124, 0.7371, 0.9159], ["O", 0.7505, 0.5855, 0.724], ["O", 0.5941, 0.0631, 0.6544], ["Si", 0.0349, 0.6146, 0.7742], ["O", 0.6312, 0.5872, 0.7714], ["O", 0.4328, 0.1277, 0.6912], ["O", 0.4379, 0.5104, 0.8692], ["O", 0.2755, 0.057, 0.8602], ["O", 0.8826, 0.6047, 0.7713], ["Si", 0.3573, 0.5384, 0.6988], ["Si", 0.198, 0.0688, 0.8902], ["Si", 0.1347, 0.4853, 0.8791], ["N", 0.8542, 0.1378, 0.6367], ["O", 0.6821, 0.6783, 0.9206], ["O", 0.3443, 0.0265, 0.6439], ["O", 0.4296, 0.0297, 0.7579], ["O", 0.3475, 0.7186, 0.963], ["Si", 0.297, 0.397, 0.8896], ["O", 0.7135, 0.7428, 0.8702], ["O", 0.0453, 0.6816, 0.6199], ["N", 0.6605, 0.8549, 0.6383], ["O", 0.3872, 0.3062, 0.6357], ["O", 0.1357, 0.7816, 0.9638], ["Si", 0.052, 0.4228, 0.7275], ["N", 0.5494, 0.4053, 0.6848], ["N", 0.0724, 0.5169, 0.9553], ["O", 0.0472, 0.5767, 0.8085], ["O", 0.6236, 0.1058, 0.719], ["Si", 0.2507, 0.2881, 0.6539], ["Si", 0.1885, 0.004, 0.6493], ["O", 0.5022, 0.2089, 0.9162], ["N", 0.7936, 0.046, 0.7489], ["O", 0.535, 0.7674, 0.8915], ["O", 0.2839, 0.2221, 0.7167], ["O", 0.1454, 0.019, 0.6176], ["O", 0.0427, 0.4794, 0.76], ["O", 0.506, 0.5131, 0.9634], ["O", 0.9564, 0.948, 0.9633], ["N", 0.8005, 0.9609, 0.917], ["Si", 0.3345, 0.7419, 0.6589], ["O", 0.3754, 0.8713, 0.682], ["N", 0.0032, 0.0634, 0.7811], ["O", 0.8436, 0.729, 0.6293], ["O", 0.7672, 0.2964, 0.8507], ["O", 0.9843, 0.2585, 0.9267], ["Si", 0.0729, 0.216, 0.8616], ["Si", 0.0707, 0.6397, 0.8398], ["Si", 0.6478, 0.8957, 0.8233], ["O", 0.1151, 0.3108, 0.7358], ["O", 0.1606, 0.7615, 0.7659], ["Si", 0.9634, 0.715, 0.6452], ["O", 0.5535, 0.5594, 0.6359], ["Si", 0.7809, 0.6506, 0.7558], ["O", 0.8033, 0.916, 0.8234], ["O", 0.7872, 0.6321, 0.9643], ["N", 0.3588, 0.2209, 0.962], ["N", 0.2143, 0.3639, 0.9602], ["Si", 0.6227, 0.5611, 0.7043], ["O", 0.1713, 0.6343, 0.6645], ["O", 0.5334, 0.2794, 0.7355], ["N", 0.3648, 0.8005, 0.625], ["O", 0.6764, 0.7971, 0.9654], ["O", 0.9738, 0.4288, 0.8883], ["O", 0.7604, 0.0256, 0.6889], ["O", 0.6973, 0.3353, 0.9556], ["Si", 0.3896, 0.1185, 0.9409], ["O", 0.1647, 0.8073, 0.8419], ["O", 0.9084, 0.5877, 0.6671], ["Si", 0.7418, 0.0963, 0.7795], ["Si", 0.7163, 0.0149, 0.6551], ["O", 0.0743, 0.1362, 0.8331], ["Si", 0.5423, 0.6726, 0.8641], ["O", 0.3962, 0.608, 0.7734], ["Ba", 0.1763, 0.3908, 0.7952], ["O", 0.2292, 0.5382, 0.7149], ["Si", 0.5667, 0.1571, 0.7457], ["N", 0.7946, 0.0825, 0.9618], ["Ba", 0.3811, 0.7902, 0.7437], ["Si", 0.1172, 0.4051, 0.9381], ["O", 0.9658, 0.3872, 0.6603], ["Si", 0.203, 0.6923, 0.9484], ["O", 0.8353, 0.1771, 0.8088], ["Si", 0.548, 0.411, 0.6486], ["O", 0.5301, 0.7419, 0.8345], ["O", 0.6883, 0.2031, 0.77], ["N", 0.1411, 0.3094, 0.6332], ["N", 0.482, 0.5489, 0.7229], ["O", 0.0455, 0.218, 0.6841], ["Si", 0.7772, 0.1193, 0.7174], ["O", 0.0219, 0.0444, 0.7249], ["O", 0.3947, 0.388, 0.9159], ["Si", 0.913, 0.9873, 0.7521], ["N", 0.7084, 0.1653, 0.9102], ["Si", 0.8405, 0.4237, 0.8735], ["Si", 0.6713, 0.2838, 0.9227], ["Si", 0.7913, 0.1673, 0.8427], ["Ba", 0.2572, 0.0955, 0.7709], ["Si", 0.5853, 0.7027, 0.6565], ["O", 0.2539, 0.0288, 0.9184], ["O", 0.3028, 0.3978, 0.6796], ["O", 0.3733, 0.363, 0.7723], ["Si", 0.6577, 0.6453, 0.9536], ["O", 0.0764, 0.856, 0.6622], ["N", 0.173, 0.3873, 0.8577], ["O", 0.9179, 0.5757, 0.8564], ["O", 0.1985, 0.1318, 0.6671], ["Si", 0.4471, 0.0269, 0.6689], ["Si", 0.8214, 0.1361, 0.9265], ["O", 0.0508, 0.921, 0.8797], ["O", 0.6492, 0.0128, 0.8458], ["Si", 0.1252, 0.9232, 0.8488]]}, "definitions": "The barrier for holes is the channel's valence edge less the insulator's, and that for electrons is the insulator's conduction edge less the channel's. By our own rule, the glass's valence edge passes over one filled level for every 20 anions, which in oxides usually puts it 0.2 to 0.7 eV under the highest, and with nitrogen can put it further. Its conduction edge passes over up to as many empty levels that are spread over fewer than ten atoms.", "run_times": ["r²SCAN and HSE06 on the channel's crystal (4 atoms): 11 s on 16 vCPUs (Intel Xeon).", "melt, quench and vibrations of the glass with PET-MAD, 6 runs (112 atoms): 2,120 to 2,787 s each on 4 vCPUs (AMD EPYC).", "r²SCAN relaxation of the glass in the DFT code, 6 runs (112 atoms): 194 to 450 s each on 16 vCPUs (Intel Xeon).", "levels of the glass in the DFT code, once with HSE06 and twice with dielectric-dependent PBE0, 6 runs (112 atoms): 291 to 710 s each on 16 vCPUs (Intel Xeon).", "melt and quench of the insulator on the channel with PET-MAD, 10 runs (304 atoms): 687 to 2,940 s each on 16 vCPUs (AMD EPYC, Intel Xeon).", "r²SCAN relaxation of the stack in the DFT code, 10 runs (394 atoms): 501 to 1,030 s each on 16 vCPUs (Intel Xeon)."]}